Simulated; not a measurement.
{"formula": "Bi10O12(SeO4)3", "space_group": "C2", "property": "point defect", "of": {"defect": "interstitial Bi"}, "method": {"name": "HSE06 supercell at one k-point, with the atoms held where r²SCAN left them after a search in PBEsol, and corrected for its size", "program": "VASP 6.6.1, with our DFT code for the band gap and the permittivities, and pydefect 0.10.1 for the correction"}, "notes": ["Charges from +3 to +1 were calculated, in a supercell of 74 atoms whose images lie 10.2 Å apart. There, at one mean-value k-point, away from Γ, VASP relaxed twelve defect structures with PBEsol, and then, with r²SCAN, the best at each charge that the defect held. A relaxation stops, often at its first step in the second functional, once it is predicted to gain under 4 meV more in the first or 8 meV in the second, and that gain is counted. One that runs out of steps may have up to 50 meV left. The size correction (after Kumagai and Oba) uses a static permittivity of 20 to 44 by axis.", "Only its likeliest places were calculated, so a lower one may have been missed. Only the nearest neighbours are listed, so longer bonds may be left out.", "In such a compound of Bi, HSE06's gap may be too wide as well as too narrow, and the levels' depths err with it.", "The remaining notes are on the crystal's structure and ground state.", "With spin–orbit coupling a gap in r²SCAN is usually too narrow, so it needn't be nearer the real one than the gap without."], "caution": "Some of these results are doubtful; see the notes after them.", "structure": {"cell": {"a": 23.791, "b": 5.706, "c": 8.502, "beta": 97}, "sites": [["Bi", "4c", 0.0347, 0, 0.3156], ["Bi", "4c", 0.077, 0.4985, 0.5877], ["Bi", "4c", 0.1463, 0.4959, 0.2398], ["Bi", "4c", 0.1933, 0.9236, 0.5443], ["Bi", "4c", 0.2412, 0.4961, 0.8152], ["Se", "2a", 0, 0.4875, 0], ["Se", "4c", 0.1304, 0.9728, 0.9177], ["O", "2b", 0, 0.2064, 0.5], ["O", "2b", 0, 0.7231, 0.5], ["O", "4c", 0.0201, 0.3278, 0.8553], ["O", "4c", 0.0526, 0.6543, 0.079], ["O", "4c", 0.0798, 0.9031, 0.7759], ["O", "4c", 0.1007, 0.274, 0.3942], ["O", "4c", 0.1077, 0.7578, 0.4154], ["O", "4c", 0.1127, 0.0972, 0.0794], ["O", "4c", 0.1686, 0.7366, 0.9735], ["O", "4c", 0.1739, 0.1518, 0.8371], ["O", "4c", 0.1771, 0.5726, 0.6336], ["O", "4c", 0.2207, 0.7593, 0.3395], ["O", "4c", 0.2235, 0.2758, 0.3129]], "relaxed_in": "r²SCAN", "starting_structure": "a guess, made by putting other elements into another crystal's structure, and relaxing or resizing it with learned potentials"}, "values": {"host_band_gap_eV": 3.91, "stable_charges": null, "transition_levels": [{"charges": "+3/+1", "above_valence_band_eV": null, "below_conduction_band_eV": null}, {"charges": "+1/0", "above_valence_band_eV": null, "below_conduction_band_eV": null}]}, "ground_state": {"method": "r²SCAN", "program": "our DFT code", "energy_above_hull_meV_per_atom": 0, "magnetic_order": "none"}, "notes_on_the_results": {"notes": ["VASP then ran HSE06 on two of the defect's structures and on the perfect cell, with the atoms held. Those are the states that were stable in r²SCAN or might become so, and the hybrid hasn't tested any other charge. The valence-band top is the perfect cell's highest level, moved by r²SCAN's step from its k-point to the true top, and the gap of 3.9 eV is HSE06's by our DFT code. These values leave out spin–orbit coupling, which narrows the ground state's gap by 0.28 eV.", "The study in r²SCAN has these doubts. A separate search, for the crystal's doping limits, found this defect lower, with a formation energy at the valence-band top of −3.13 eV at a charge of +5. So which charges are stable isn't settled, nor is any level or energy that this undercuts. No charge more negative than +1 was calculated. The defect may rearrange again to take more carriers, so which of those are stable isn't known. The hybrid ran only on its structures, so a level beside a charge of +5 and 0 isn't settled here either.", "As the Fermi level rises through the gap, the defect's charge seems to go from +3 to +1, then 0. (+3/+1) isn't settled: at a charge of +2, the search for a trapped electron found only one that has at most a quarter of its orbital on any one atom, and whose depth this method can't give. Such a carrier can still be a small polaron that one atom shares with its neighbours. By r²SCAN or r²SCAN+rVV10, with the self-interaction taken out, most that we examined had over two thirds of their orbital on seven atoms. Whatever that state's energy, the charges +3 and +1 cross 1.73 eV above the valence-band top and 2.17 eV below the conduction-band bottom. The charge of +1 may not be stable at all, since the state at a charge of +2 may lie lower. (+1/0) isn't settled: at a charge of 0, its electron might trap itself in so polar a crystal, and no distortion that would trap it was calculated. It isn't known whether the defect can turn negative.", "Counting from the valence-band top, the study from r²SCAN's energies, in the same gap, has (+3/+1) unsettled at 1.57 eV; (+1/0) not settled. Not all of that study's levels are settled.", "At a charge of +3, it has 8 O at 2.43 to 2.61 Å. At a charge of +1, it has 4 O at 2.09 to 2.37 Å, and 2 O atoms have moved 0.7 to 0.9 Å off their sites.", "At a charge of +1, HSE06 leaves a force of 0.8 eV/Å, net of any in the perfect cell, on an atom, so that state might gain up to some tenths of an eV by relaxing.", "At a charge of +3 and +1 at least one starting structure didn't settle, or rearranged the whole cell, and is left out. The search stops at a charge of +3, though the defect has more electrons to lose. So a level may be missing where the Fermi level is low.", "The remaining notes are on the crystal's structure and ground state.", "The ground state's band edges weren't searched for again with spin–orbit coupling, so its gap with that may be too wide.", "Without spin–orbit coupling, a wide gap in r²SCAN of an oxide of Bi is typically within about 10% of the measured edge of absorption."], "on_the_method": {"known_error": "This sort of defect wasn't checked systematically, but donors' levels deeper than 0.1 eV were 0.3 eV from measured ones on average, and anion vacancies' 0.5 eV."}}, "run_times": {"this_property": ["Our DFT code, r²SCAN single point, 2 runs (37 atoms): 15 s (25 k-points) and 37 s (80 k-points) on 16 vCPUs (AMD EPYC).", "Our DFT code, HSE06 single point with band energies (37 atoms, 15 k-points, bands at 6 k-points): 19 min on 16 vCPUs (Intel Xeon).", "Our DFT code, r²SCAN single point with band energies (37 atoms, 36 k-points, bands at 4 k-points): 30 s on 16 vCPUs (Intel Xeon).", "Our DFT code, r²SCAN DFPT Γ-point phonons, permittivity and Born charges with their ground state (37 atoms, 25 k-points, further k-points of its own for the field's response): 4.6 min on 16 vCPUs (AMD EPYC).", "Our DFT code, r²SCAN DFPT Γ-point phonons with their ground state (37 atoms, 80 k-points): 14 min on 16 vCPUs (AMD EPYC).", "pydefect, finite-size charge corrections, 23 runs: 2 to 6 s each on 4 vCPUs (Intel Xeon), summing to 55 s.", "Its runs, timed or not, include those on the perfect crystal, and the semilocal search for the defect's structures."]}}